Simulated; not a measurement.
{"subject": "A step of wet etching: the Ta–O bond of TaO(OH)₂–OTaO(OH)₂, attacked in water by HF with H₃O⁺, with 3 further water molecules", "context": "The cluster is a free molecule that stands for one site of Ta₂O₅, with no lattice to hold it. A metal starts with at most four neighbours here, fewer than it has in many solids, and so may react far more easily than its film. Its levels include its uptake of water, which is taken to be fast, so they aren't like for like with a nonmetal's. It can take up only the case's own few waters, which it shares with any second metal, so it may still have too few. The etchant is met in acidified HF. Clusters and etchants are crossed systematically, so this needn't be a workable etch, and one step's rate isn't a film's etch rate.", "cluster_smiles": "[O]=[Ta]([OH])([OH])[O:2][Ta:1](=[O])([OH])[OH]", "etchant_smiles": "[FH:3].[OH3+]", "numbered_atoms": "1 is the centre, 2 leaves it, and 3 or an atom like it attacks. Protons on N, O, S and halogens are free to move, so the names are of the starting forms.", "total_charge": 1, "method": {"search": "A learned potential (OrbMol-v2), with a correction for the solvent that we fitted to DFT, searched at random for the complexes, intermediates and saddles, with protons passing directly or by way of the other molecules. It kept only paths on which the named etchant breaks the named bond, though a water may bind the centre too, and which leave the cluster's other bonds whole. So an attack by another of the molecules, on another bond or on a capping group may be faster. It also left out structures with a further bridge to a metal, which can be much lower. Most of that search ran on a quicker network that we taught to copy the potential, which then refined the lowest. A second search tried more of the waters on each metal, and other ways of sharing them and their protons, at the minima and saddles of the likelier paths, and a third did so again at those that then seemed to decide the barrier. DFT converged those that seemed clearly lower, and ωB97M-V chose among them. B3LYP-D4 binds each of a metal's ligands about 10 kJ/mol more weakly than ωB97M-V. That, and its liking for H₃O⁺, were then allowed for in choosing those forms, the paths and the side wells. All structures are closed shells, so no path by way of radicals, or of the solid's own electrons and holes, was searched.", "structures_and_vibrations": "B3LYP-D4 in PySCF, in a C-PCM continuum of water with SMD's radii (but at least 2 Å for metals), then converged the lowest candidates, followed each saddle downhill to both its ends by relaxations in short steps, and gave the vibrations, by differences of its forces. Its basis is def2-SVP on H to F, and def2-TZVP on heavier atoms without the main groups' f functions, with diffuse functions on N, chalcogens and halogens. Every structure, vibration and energy here is from DFT or beyond. ", "energies": "Final energies are single points by PySCF, in the def2-TZVPD basis with density fitting, in SMD's continuum of water at 25 °C, with SMD18's radii for Br and I and at least 2 Å for each metal. Elements past Kr have def2's scalar-relativistic core potentials, and there is no other relativity, no spin–orbit coupling and no counterpoise correction. The second continuum is C-PCM, with 1.2 times the van der Waals radii (1.32 Å for H, and at least 2.4 Å for metals) and no surface tensions. The values in a vacuum are on the same structures. There most ions with two or more negative charges don't bind their last electrons, which only the basis holds in. CCSD(T) is a composite estimate of its basis limit in a vacuum, with ωB97M-V's solvation energy added: Hartree–Fock in quadruple zeta, MP2's correlation extrapolated from triple and quadruple zeta (both by PySCF), and Psi4's DLPNO-CCSD(T) less its local MP2 in triple zeta, with its normal cut-offs, but for a tight one on pairs and looser ones on triples. The bases are jun-cc-pV(n+d)Z for H, B to F and Al to Cl, cc-pwCVnZ for the d block, and aug-cc-pwCVnZ less its highest diffuse shell for the heavier p block, with core potentials from Cu on. The d block's outer cores and the heavier p block's d shells are correlated, and other cores are frozen. On 14 small reactions of ours, the local approximation was 0.014 eV (0.6% of their mean size) from canonical CCSD(T) on average, and at most 0.04 eV (3%), and bound every complex a little too weakly.", "charges_and_bond_orders": "Charges, Wiberg's bond orders (both in intrinsic atomic orbitals) and frontier levels are ωB97M-V's in SMD. Atoms are numbered by their lines in that point's own structure, and angles are in degrees.", "free_energies": "A free energy adds to each method's energy the zero-point and thermal terms of a rigid rotor and harmonic oscillator, with Grimme's free-rotor entropy for soft modes, at 1 mol/L. Each state is the lowest arrangement that was found for it, with no symmetry number or entropy of conformers, so values are for one bond. Changes of conformer and of hydrogen bonds, the moves of protons away from an intermediate's centre or within the reactants' and products' complexes, and a metal's uptake of water are all taken to be fast.", "barriers_and_rates": "The barrier is the largest rise in free energy along the path, from the separate reactants, their complex, or any intermediate that is reached before that rise's top. B3LYP-D4, with estimated thermal terms, judges which minima off the path are so reached. But where such a minimum seemed deep enough to raise the barrier, and its way in lay within about 30 kJ/mol of that top, ωB97M-V at 25 °C settles it for all methods. Every method's barrier is along the path that is lowest by ωB97M-V, which needn't be its own lowest. Rates are Eyring's, with no tunnelling or recrossing. The continuum is that of pure water at 25 °C at every temperature, which is a rough stand-in for a hot or concentrated bath, and its own entropy is counted in the energy. Bringing molecules together costs a gas's entropy here, so a barrier from the separate reactants probably grows too fast with temperature, by roughly 15 kJ/mol in 100 K, and these rates give no reliable activation energy."}, "known_errors": "These calculations missed their check against measurements, in every method. On 31 measured rates of molecules in water, ωB97M-V's barriers are 13 kJ/mol (17%) off on average, which is over a hundredfold in rate. It orders 49 of 53 clearly different pairs of molecules' rates rightly, but its differences are about as far off as the measured ones are large. Against 19 etch rates of Si, Ge and their compounds, each taken as one site's barrier, it's 27 kJ/mol (30%) off, and orders only 16 of 21 clear pairs rightly, so it doesn't predict selectivities. Its 22 activation energies are 30 kJ/mol (51%) too low on average. No molecule tested an oxidation, fluoride's attack on Si, or any bond of Si or Ge but Si–O, and nothing tested HfO₂, ZrO₂, a low-k film or any III–V compound but AlN. For metals, ωB97M-V's barriers are 15 kJ/mol (29%) too low on average for eight exchanges on dissolved Al and Ga. Against nine etch rates of metals' oxides they are 44 (54%) too low, and order only 8 of 14 clear pairs rightly. In our own tests, three new searches in place of the one, with an earlier and less thorough way of following them up, moved 102 barriers by 4 kJ/mol (6%) on average, 13 of them by over 10, and by at most 26. Converging and vibrating the structures again in a triple-zeta basis on every atom moved 21 smaller cases' barriers by 1.2 kJ/mol (1.4%) on average, and by at most 4. The forces leave out the grid's response. Adding it, on a finer grid, moved 34 structures' free energies by 0.3 kJ/mol on average (0.4% of a typical barrier), and by at most 3.", "separate_reactants": {"about": "The zero of every level is the cluster alone at 1 mol/L, and the etchant together with its waters at 1 mol/L, each in the continuum. That leaves out the coming together of HF and H₃O⁺ from a dilute bath, whose free energy is +21 kJ/mol by ωB97M-V at 1 mol/L, from three waters round each. Its metal has taken up no more water there, so the other levels include any that it then binds.", "cluster": {"centre": "Ta6", "centre's_charge": 2.02, "centre's_neighbours": [{"atoms": "Ta6–O5", "group": "O(Ta), which leaves", "length_ang": 1.925, "bond_order": 0.86, "charge": -0.82, "hydrogen_bonds_accepted": 0}, {"atoms": "Ta6–O7", "group": "O", "length_ang": 1.758, "bond_order": 1.72, "charge": -0.82, "hydrogen_bonds_accepted": 0, "angle_from_the_leaving_atom": 108}, {"atoms": "Ta6–O8", "group": "OH", "length_ang": 1.923, "bond_order": 0.92, "charge": -0.82, "hydrogen_bonds_accepted": 0, "angle_from_the_leaving_atom": 110}, {"atoms": "Ta6–O9", "group": "OH", "length_ang": 1.923, "bond_order": 0.91, "charge": -0.82, "hydrogen_bonds_accepted": 0, "angle_from_the_leaving_atom": 110}], "highest_filled_eV": -11.182, "lowest_empty_eV": 0.544}, "etchant_with_its_waters": {"molecules": "HF + H₃O⁺ + 3 H₂O", "highest_filled_eV": -12.274, "imaginary_modes_counted_as_real_per_cm": ["30i"]}}, "mechanism": "binding first: the metal takes a new group, beside its waters or in place of one, and the bond breaks afterwards", "lowest_path_found": [{"point": "the reactants' complex", "molecules": "Ta₂H₁₄O₁₁²⁺ + F⁻", "free_energy_at_25_C_kJ_per_mol": {"ωB97M-V": -119.5, "PBE0-D3(BJ)": -85.5, "r²SCAN-D4": -108.5, "LC-ωPBE-D3(BJ)": -118.3, "ωB97M-V in C-PCM": -160.1}, "energy_without_thermal_terms_by_ωB97M-V_kJ_per_mol": -193.8, "centre": "Ta6", "centre's_charge": 2.01, "centre's_neighbours": [{"atoms": "Ta6–O5", "group": "O(Ta), which leaves", "length_ang": 1.939, "bond_order": 0.83, "charge": -0.79, "hydrogen_bonds_accepted": 0}, {"atoms": "Ta6–O7", "group": "OH", "length_ang": 1.923, "bond_order": 0.94, "charge": -0.79, "hydrogen_bonds_accepted": 0, "angle_from_the_leaving_atom": 99}, {"atoms": "Ta6–O8", "group": "OH₂", "length_ang": 2.217, "bond_order": 0.35, "charge": -0.72, "hydrogen_bonds_accepted": 1, "angle_from_the_leaving_atom": 78}, {"atoms": "Ta6–O9", "group": "OH", "length_ang": 1.904, "bond_order": 1.01, "charge": -0.75, "hydrogen_bonds_accepted": 0, "angle_from_the_leaving_atom": 99}, {"atoms": "Ta6–O11", "group": "OH₂", "length_ang": 2.236, "bond_order": 0.33, "charge": -0.7, "hydrogen_bonds_accepted": 0, "angle_from_the_leaving_atom": 80}, {"atoms": "Ta6–O14", "group": "OH", "length_ang": 1.926, "bond_order": 0.93, "charge": -0.79, "hydrogen_bonds_accepted": 0, "angle_from_the_leaving_atom": 154}]}, {"point": "saddle 1", "what": "Between the two ends of its descents, Ta6–F10 forms.", "unstable_mode_per_cm": "126i", "that_mode_mostly_changes": ["Ta6–F10"], "free_energy_at_25_C_kJ_per_mol": {"ωB97M-V": -81.4, "PBE0-D3(BJ)": -53.4, "r²SCAN-D4": -73.5, "LC-ωPBE-D3(BJ)": -76.8, "ωB97M-V in C-PCM": -118.0}, "energy_without_thermal_terms_by_ωB97M-V_kJ_per_mol": -163.5, "centre": "Ta6", "centre's_charge": 2.07, "centre's_neighbours": [{"atoms": "Ta6–O5", "group": "O(Ta), which leaves", "length_ang": 1.881, "bond_order": 1.0, "charge": -0.78, "hydrogen_bonds_accepted": 0}, {"atoms": "Ta6–O7", "group": "OH", "length_ang": 1.941, "bond_order": 0.87, "charge": -0.78, "hydrogen_bonds_accepted": 1, "angle_from_the_leaving_atom": 90}, {"atoms": "Ta6–O8", "group": "OH₂", "length_ang": 2.23, "bond_order": 0.34, "charge": -0.71, "hydrogen_bonds_accepted": 0, "angle_from_the_leaving_atom": 80}, {"atoms": "Ta6–O9", "group": "OH", "length_ang": 1.906, "bond_order": 1.0, "charge": -0.78, "hydrogen_bonds_accepted": 0, "angle_from_the_leaving_atom": 133}, {"atoms": "Ta6–F10", "group": "F", "length_ang": 2.912, "bond_order": 0.07, "charge": -0.67, "hydrogen_bonds_accepted": 3, "angle_from_the_leaving_atom": 73}, {"atoms": "Ta6–O11", "group": "OH", "length_ang": 1.887, "bond_order": 1.05, "charge": -0.74, "hydrogen_bonds_accepted": 0, "angle_from_the_leaving_atom": 119}]}, {"point": "intermediate 1", "what": "an intermediate with the bond whole, and a new group other than water on the metal", "molecules": "Ta₂H₁₂O₁₀F⁺ + H₂O", "free_energy_at_25_C_kJ_per_mol": {"ωB97M-V": -163.7, "PBE0-D3(BJ)": -126.9, "r²SCAN-D4": -149.5, "LC-ωPBE-D3(BJ)": -161.3, "ωB97M-V in C-PCM": -213.7}, "energy_without_thermal_terms_by_ωB97M-V_kJ_per_mol": -239.4, "centre": "Ta6", "centre's_charge": 2.04, "centre's_neighbours": [{"atoms": "Ta6–O5", "group": "O(Ta), which leaves", "length_ang": 1.946, "bond_order": 0.81, "charge": -0.79, "hydrogen_bonds_accepted": 0}, {"atoms": "Ta6–O7", "group": "OH", "length_ang": 1.908, "bond_order": 0.98, "charge": -0.77, "hydrogen_bonds_accepted": 0, "angle_from_the_leaving_atom": 100}, {"atoms": "Ta6–O8", "group": "OH₂", "length_ang": 2.258, "bond_order": 0.32, "charge": -0.71, "hydrogen_bonds_accepted": 0, "angle_from_the_leaving_atom": 81}, {"atoms": "Ta6–O9", "group": "OH", "length_ang": 2.026, "bond_order": 0.65, "charge": -0.81, "hydrogen_bonds_accepted": 2, "angle_from_the_leaving_atom": 83}, {"atoms": "Ta6–F10", "group": "F", "length_ang": 1.957, "bond_order": 0.65, "charge": -0.56, "hydrogen_bonds_accepted": 0, "angle_from_the_leaving_atom": 91}, {"atoms": "Ta6–O11", "group": "OH", "length_ang": 1.92, "bond_order": 0.95, "charge": -0.78, "hydrogen_bonds_accepted": 0, "angle_from_the_leaving_atom": 161}]}, {"point": "saddle 2", "what": "Between the two ends of its descents, H26 moves from O13 to O14 and H27 moves from O14 to O5.", "unstable_mode_per_cm": "685i", "that_mode_mostly_changes": ["O5–H27", "O14–H27"], "free_energy_at_25_C_kJ_per_mol": {"ωB97M-V": -114.0, "PBE0-D3(BJ)": -81.6, "r²SCAN-D4": -108.3, "LC-ωPBE-D3(BJ)": -115.2, "ωB97M-V in C-PCM": -159.0}, "energy_without_thermal_terms_by_ωB97M-V_kJ_per_mol": -178.0, "centre": "Ta6", "centre's_charge": 2.06, "centre's_neighbours": [{"atoms": "Ta6–O5", "group": "O(Ta), which leaves", "length_ang": 2.021, "bond_order": 0.65, "charge": -0.84, "hydrogen_bonds_accepted": 1}, {"atoms": "Ta6–O7", "group": "OH", "length_ang": 1.927, "bond_order": 0.94, "charge": -0.79, "hydrogen_bonds_accepted": 0, "angle_from_the_leaving_atom": 165}, {"atoms": "Ta6–O8", "group": "OH₂", "length_ang": 2.195, "bond_order": 0.37, "charge": -0.72, "hydrogen_bonds_accepted": 0, "angle_from_the_leaving_atom": 83}, {"atoms": "Ta6–O9", "group": "OH", "length_ang": 1.907, "bond_order": 0.99, "charge": -0.76, "hydrogen_bonds_accepted": 0, "angle_from_the_leaving_atom": 97}, {"atoms": "Ta6–F10", "group": "F", "length_ang": 1.962, "bond_order": 0.64, "charge": -0.57, "hydrogen_bonds_accepted": 0, "angle_from_the_leaving_atom": 89}, {"atoms": "Ta6–O11", "group": "OH", "length_ang": 1.985, "bond_order": 0.76, "charge": -0.8, "hydrogen_bonds_accepted": 1, "angle_from_the_leaving_atom": 84}], "other_changing_bonds": [{"atoms": "O5–H27", "length_ang": 1.287, "bond_order": 0.34}, {"atoms": "O13–H26", "length_ang": 1.83, "bond_order": 0.08}, {"atoms": "O14–H27", "length_ang": 1.156, "bond_order": 0.47}]}, {"point": "intermediate 2", "what": "an intermediate with the bond whole, and a new group other than water on the metal", "molecules": "Ta₂H₁₂O₁₀F⁺ + H₂O", "free_energy_at_25_C_kJ_per_mol": {"ωB97M-V": -132.8, "PBE0-D3(BJ)": -95.4, "r²SCAN-D4": -117.5, "LC-ωPBE-D3(BJ)": -131.1, "ωB97M-V in C-PCM": -182.5}, "energy_without_thermal_terms_by_ωB97M-V_kJ_per_mol": -209.7, "centre": "Ta6", "centre's_charge": 2.05, "centre's_neighbours": [{"atoms": "Ta6–O5", "group": "OH(Ta), which leaves", "length_ang": 2.137, "bond_order": 0.44, "charge": -0.81, "hydrogen_bonds_accepted": 0}, {"atoms": "Ta6–O7", "group": "OH", "length_ang": 1.971, "bond_order": 0.78, "charge": -0.8, "hydrogen_bonds_accepted": 1, "angle_from_the_leaving_atom": 88}, {"atoms": "Ta6–O8", "group": "OH", "length_ang": 1.887, "bond_order": 1.06, "charge": -0.75, "hydrogen_bonds_accepted": 0, "angle_from_the_leaving_atom": 86}, {"atoms": "Ta6–F10", "group": "F", "length_ang": 1.955, "bond_order": 0.65, "charge": -0.56, "hydrogen_bonds_accepted": 0, "angle_from_the_leaving_atom": 83}, {"atoms": "Ta6–O11", "group": "OH", "length_ang": 1.872, "bond_order": 1.09, "charge": -0.71, "hydrogen_bonds_accepted": 0, "angle_from_the_leaving_atom": 172}, {"atoms": "Ta6–O13", "group": "OH₂", "length_ang": 2.204, "bond_order": 0.37, "charge": -0.72, "hydrogen_bonds_accepted": 0, "angle_from_the_leaving_atom": 80}], "imaginary_modes_counted_as_real_per_cm": ["34i"]}, {"point": "saddle 3", "what": "Between the two ends of its descents, Ta6–O5 breaks.", "unstable_mode_per_cm": "81i", "that_mode_mostly_changes": ["O5–Ta6"], "free_energy_at_25_C_kJ_per_mol": {"ωB97M-V": -92.8, "PBE0-D3(BJ)": -62.0, "r²SCAN-D4": -82.6, "LC-ωPBE-D3(BJ)": -88.8, "ωB97M-V in C-PCM": -124.1}, "energy_without_thermal_terms_by_ωB97M-V_kJ_per_mol": -169.0, "centre": "Ta6", "centre's_charge": 2.11, "centre's_neighbours": [{"atoms": "Ta6–O5", "group": "OH(Ta), which leaves", "length_ang": 3.164, "bond_order": 0.04, "charge": -0.75, "hydrogen_bonds_accepted": 0}, {"atoms": "Ta6–O7", "group": "OH", "length_ang": 1.979, "bond_order": 0.75, "charge": -0.81, "hydrogen_bonds_accepted": 1, "angle_from_the_leaving_atom": 84}, {"atoms": "Ta6–O8", "group": "OH", "length_ang": 1.981, "bond_order": 0.76, "charge": -0.81, "hydrogen_bonds_accepted": 2, "angle_from_the_leaving_atom": 62}, {"atoms": "Ta6–F10", "group": "F", "length_ang": 1.953, "bond_order": 0.65, "charge": -0.56, "hydrogen_bonds_accepted": 0, "angle_from_the_leaving_atom": 82}, {"atoms": "Ta6–O11", "group": "OH", "length_ang": 1.88, "bond_order": 1.08, "charge": -0.75, "hydrogen_bonds_accepted": 0, "angle_from_the_leaving_atom": 72}, {"atoms": "Ta6–O13", "group": "OH", "length_ang": 1.892, "bond_order": 1.03, "charge": -0.75, "hydrogen_bonds_accepted": 0, "angle_from_the_leaving_atom": 177}]}, {"point": "the products' complex", "molecules": "TaH₈O₆⁺ + TaH₆O₅F", "free_energy_at_25_C_kJ_per_mol": {"ωB97M-V": -128.5, "PBE0-D3(BJ)": -93.5, "r²SCAN-D4": -118.7, "LC-ωPBE-D3(BJ)": -129.1, "ωB97M-V in C-PCM": -177.9}, "energy_without_thermal_terms_by_ωB97M-V_kJ_per_mol": -200.1, "centre": "Ta6", "centre's_charge": 2.06, "centre's_neighbours": [{"atoms": "Ta6–O5", "group": "OH(Ta), which leaves", "length_ang": 6.44, "bond_order": 0, "charge": -0.77, "hydrogen_bonds_accepted": 0}, {"atoms": "Ta6–O7", "group": "OH", "length_ang": 1.999, "bond_order": 0.72, "charge": -0.8, "hydrogen_bonds_accepted": 1}, {"atoms": "Ta6–O8", "group": "OH", "length_ang": 1.906, "bond_order": 0.99, "charge": -0.77, "hydrogen_bonds_accepted": 0}, {"atoms": "Ta6–F10", "group": "F", "length_ang": 1.967, "bond_order": 0.63, "charge": -0.57, "hydrogen_bonds_accepted": 0}, {"atoms": "Ta6–O11", "group": "OH", "length_ang": 1.992, "bond_order": 0.72, "charge": -0.81, "hydrogen_bonds_accepted": 1}, {"atoms": "Ta6–O13", "group": "OH₂", "length_ang": 2.197, "bond_order": 0.37, "charge": -0.71, "hydrogen_bonds_accepted": 0}, {"atoms": "Ta6–O14", "group": "OH", "length_ang": 1.923, "bond_order": 0.94, "charge": -0.79, "hydrogen_bonds_accepted": 0}]}], "barrier": {"at_25_C_kJ_per_mol": {"ωB97M-V": 70.9, "PBE0-D3(BJ)": 64.9, "r²SCAN-D4": 67.0, "LC-ωPBE-D3(BJ)": 72.5, "ωB97M-V in C-PCM": 89.6}, "range_over_the_methods_kJ_per_mol": 24.7, "that_range_as_percent_of_ωB97M-V's_barrier": 35, "by_ωB97M-V_it_runs": "from intermediate 1 to saddle 3", "its_parts_by_ωB97M-V_kJ_per_mol": {"energy_in_a_vacuum": 85.3, "the_continuum": -14.9, "zero_point_energy": -0.7, "thermal_enthalpy": -2.8, "minus_T_times_entropy": 4.1}, "the_same_rise_by_the_structures'_B3LYP-D4_kJ_per_mol": 68.8}, "rates": [{"celsius": 25, "barrier_by_ωB97M-V_kJ_per_mol": 70.9, "log10_of_the_rate_per_second_with_1_mol_per_L_of_etchant_with_its_parts_together": {"ωB97M-V": 0.4, "PBE0-D3(BJ)": 1.4, "r²SCAN-D4": 1.1, "LC-ωPBE-D3(BJ)": 0.1, "ωB97M-V in C-PCM": -2.9}}, {"celsius": 80, "barrier_by_ωB97M-V_kJ_per_mol": 71.8, "log10_of_the_rate_per_second_with_1_mol_per_L_of_etchant_with_its_parts_together": {"ωB97M-V": 2.2, "PBE0-D3(BJ)": 3.1, "r²SCAN-D4": 2.8, "LC-ωPBE-D3(BJ)": 2.0, "ωB97M-V in C-PCM": -0.5}}], "another_path": {"mechanism": "binding first: the metal takes a new group, beside its waters or in place of one, and the bond breaks afterwards", "points": ["the reactants' complex", "saddle 1", "intermediate 1", "saddle 2", "intermediate 2", {"point": "saddle 4", "what": "Between the two ends of its descents, H19 moves from O14 to O5 and H21 moves from O8 to O14.", "unstable_mode_per_cm": "611i", "that_mode_mostly_changes": ["O5–H19", "O14–H19"], "free_energy_at_25_C_kJ_per_mol": {"ωB97M-V": -93.1, "PBE0-D3(BJ)": -60.7, "r²SCAN-D4": -87.9, "LC-ωPBE-D3(BJ)": -92.3, "ωB97M-V in C-PCM": -125.3}, "energy_without_thermal_terms_by_ωB97M-V_kJ_per_mol": -163.3, "centre": "Ta6", "centre's_charge": 2.05, "centre's_neighbours": [{"atoms": "Ta6–O5", "group": "OH(Ta), which leaves", "length_ang": 2.384, "bond_order": 0.24, "charge": -0.75, "hydrogen_bonds_accepted": 1}, {"atoms": "Ta6–O7", "group": "OH", "length_ang": 1.894, "bond_order": 1.04, "charge": -0.78, "hydrogen_bonds_accepted": 0, "angle_from_the_leaving_atom": 79}, {"atoms": "Ta6–O8", "group": "OH", "length_ang": 1.989, "bond_order": 0.77, "charge": -0.82, "hydrogen_bonds_accepted": 1, "angle_from_the_leaving_atom": 86}, {"atoms": "Ta6–F10", "group": "F", "length_ang": 1.972, "bond_order": 0.61, "charge": -0.58, "hydrogen_bonds_accepted": 0, "angle_from_the_leaving_atom": 77}, {"atoms": "Ta6–O11", "group": "OH", "length_ang": 1.912, "bond_order": 0.98, "charge": -0.77, "hydrogen_bonds_accepted": 0, "angle_from_the_leaving_atom": 179}, {"atoms": "Ta6–O13", "group": "OH", "length_ang": 1.992, "bond_order": 0.74, "charge": -0.81, "hydrogen_bonds_accepted": 1, "angle_from_the_leaving_atom": 85}], "other_changing_bonds": [{"atoms": "O5–H19", "length_ang": 1.249, "bond_order": 0.38}, {"atoms": "O8–H21", "length_ang": 1.755, "bond_order": 0.1}, {"atoms": "O14–H19", "length_ang": 1.181, "bond_order": 0.45}]}, {"point": "intermediate 3", "what": "an intermediate with the bond whole, and a new group other than water on the metal", "molecules": "Ta₂H₁₂O₁₀F⁺ + H₂O", "free_energy_at_25_C_kJ_per_mol": {"ωB97M-V": -101.9, "PBE0-D3(BJ)": -67.7, "r²SCAN-D4": -92.8, "LC-ωPBE-D3(BJ)": -98.5, "ωB97M-V in C-PCM": -128.5}, "energy_without_thermal_terms_by_ωB97M-V_kJ_per_mol": -177.1, "centre": "Ta6", "centre's_charge": 2.05, "centre's_neighbours": [{"atoms": "Ta6–O5", "group": "OH₂(Ta), which leaves", "length_ang": 2.434, "bond_order": 0.21, "charge": -0.68, "hydrogen_bonds_accepted": 0}, {"atoms": "Ta6–O7", "group": "OH", "length_ang": 1.894, "bond_order": 1.03, "charge": -0.77, "hydrogen_bonds_accepted": 0, "angle_from_the_leaving_atom": 78}, {"atoms": "Ta6–O8", "group": "OH", "length_ang": 1.967, "bond_order": 0.82, "charge": -0.81, "hydrogen_bonds_accepted": 1, "angle_from_the_leaving_atom": 86}, {"atoms": "Ta6–F10", "group": "F", "length_ang": 1.97, "bond_order": 0.61, "charge": -0.58, "hydrogen_bonds_accepted": 0, "angle_from_the_leaving_atom": 76}, {"atoms": "Ta6–O11", "group": "OH", "length_ang": 1.908, "bond_order": 0.99, "charge": -0.77, "hydrogen_bonds_accepted": 0, "angle_from_the_leaving_atom": 179}, {"atoms": "Ta6–O13", "group": "OH", "length_ang": 2.0, "bond_order": 0.72, "charge": -0.8, "hydrogen_bonds_accepted": 1, "angle_from_the_leaving_atom": 83}]}, {"point": "saddle 5", "what": "Between the two ends of its descents, Ta6–O5 breaks.", "unstable_mode_per_cm": "65i", "that_mode_mostly_changes": ["O5–Ta6"], "free_energy_at_25_C_kJ_per_mol": {"ωB97M-V": -88.8, "PBE0-D3(BJ)": -57.7, "r²SCAN-D4": -77.3, "LC-ωPBE-D3(BJ)": -85.4, "ωB97M-V in C-PCM": -117.2}, "energy_without_thermal_terms_by_ωB97M-V_kJ_per_mol": -166.6, "centre": "Ta6", "centre's_charge": 2.1, "centre's_neighbours": [{"atoms": "Ta6–O5", "group": "OH₂(Ta), which leaves", "length_ang": 3.149, "bond_order": 0.04, "charge": -0.68, "hydrogen_bonds_accepted": 0}, {"atoms": "Ta6–O7", "group": "OH", "length_ang": 1.89, "bond_order": 1.03, "charge": -0.75, "hydrogen_bonds_accepted": 0, "angle_from_the_leaving_atom": 171}, {"atoms": "Ta6–O8", "group": "OH", "length_ang": 1.984, "bond_order": 0.75, "charge": -0.82, "hydrogen_bonds_accepted": 1, "angle_from_the_leaving_atom": 70}, {"atoms": "Ta6–F10", "group": "F", "length_ang": 1.952, "bond_order": 0.66, "charge": -0.56, "hydrogen_bonds_accepted": 0, "angle_from_the_leaving_atom": 74}, {"atoms": "Ta6–O11", "group": "OH", "length_ang": 1.98, "bond_order": 0.76, "charge": -0.81, "hydrogen_bonds_accepted": 1, "angle_from_the_leaving_atom": 88}, {"atoms": "Ta6–O13", "group": "OH", "length_ang": 1.874, "bond_order": 1.08, "charge": -0.75, "hydrogen_bonds_accepted": 0, "angle_from_the_leaving_atom": 72}]}, "the products' complex"], "barrier_at_25_C_kJ_per_mol": {"ωB97M-V": 74.9, "PBE0-D3(BJ)": 69.2, "r²SCAN-D4": 72.3, "LC-ωPBE-D3(BJ)": 75.9, "ωB97M-V in C-PCM": 96.5}}, "net_reaction": {"about": "That bond's reaction with the neutral reagent, between separate molecules in the continuum with no explicit water, each at 1 mol/L but for water, which is pure. Against eight measured equilibria, ωB97M-V's net reactions are 28 kJ/mol (109%) too favourable for the four in which HF replaces a borate's OH, and 6 (47%) off on average for the rest. Against the NBS tables (Wagman et al., J. Phys. Chem. Ref. Data 11, Suppl. 2, 1982), ωB97M-V in SMD hydrates a lone HF 14 kJ/mol (43%) too weakly, and a water 4 kJ/mol (16%) too strongly, which by itself makes the side with HF too high.", "smiles": "F + [O]=[Ta]([OH])([OH])[O][Ta](=[O])([OH])[OH] >> [O]=[Ta]([OH])([OH])[F] + [O]=[Ta]([OH])([OH])[OH]", "free_energy_at_25_C_kJ_per_mol": {"ωB97M-V": -27.2, "PBE0-D3(BJ)": -24.6, "r²SCAN-D4": -29.8, "LC-ωPBE-D3(BJ)": -27.6, "CCSD(T)": -17.4, "ωB97M-V in C-PCM": -20.1}, "energy_without_thermal_terms_by_ωB97M-V_kJ_per_mol": -15.5}, "other_saddles_or_held_points": {"about": "These are the structures' own B3LYP-D4 energies, with no thermal terms, above the reactants' complex. None is on the paths above.", "list": [{"between": ["the products' complex", "intermediate 1"], "is_a_saddle": false, "energy_kJ_per_mol": 30.1, "changing_bonds_ang": ["O–Ta 3.74"]}]}, "starts_in_the_search": 10044, "series": ["MO(OH)₂–OMO(OH)₂, in which what changes is the element M", "TaO(OH)₂–OTaO(OH)₂ with each etchant"], "structures_ang": {"the separate cluster": ["O -0.142 1.440 -2.378", "Ta -0.532 1.682 -0.681", "O -2.404 2.093 -0.513", "O 0.510 3.146 0.005", "O -0.118 0.062 0.274", "Ta 0.558 -1.716 0.570", "O 1.246 -2.305 -0.937", "O -0.866 -2.887 1.118", "O 1.922 -1.690 1.924", "H -3.028 2.115 -1.255", "H 1.171 3.635 -0.509", "H -1.169 -3.655 0.610", "H 2.852 -1.922 1.772"], "the reactants' complex": ["O -0.891 1.758 0.299", "Ta -0.918 -0.068 1.664", "O -1.861 1.152 2.792", "O -2.443 -0.616 0.564", "O 0.274 -0.764 0.322", "Ta 0.838 -1.100 -1.502", "O 0.215 -2.911 -1.674", "O 1.243 1.069 -1.286", "O 2.650 -1.577 -1.165", "F 2.514 1.594 0.705", "O -1.280 -0.478 -1.857", "O -0.841 -1.500 2.922", "O 0.898 0.869 2.383", "O 1.006 -0.675 -3.373", "H -2.038 2.095 2.912", "H -3.326 -0.240 0.707", "H 1.844 1.322 -0.450", "H -1.900 -0.558 -1.083", "H -0.418 -2.361 2.778", "H -1.740 -0.774 -2.658", "H 3.059 -1.789 -0.312", "H 1.613 1.190 1.688", "H 1.575 1.547 -2.062", "H -0.704 -3.177 -1.829", "H -0.216 1.698 -0.418", "H 0.806 1.552 3.065", "H 0.794 0.128 -3.871", "H -0.756 2.614 0.737"], "saddle 1": ["O -1.039 1.880 1.217", "Ta -1.596 -0.271 1.242", "O -2.099 -0.005 3.057", "O -3.312 0.155 0.500", "O -0.580 -0.185 -0.440", "Ta 0.558 -1.033 -1.674", "O 0.229 -2.733 -0.798", "O 0.738 1.072 -2.388", "O 2.454 -1.172 -1.801", "F 2.229 0.049 0.449", "O -0.115 -1.448 -3.388", "O -1.645 -2.179 1.164", "O 0.443 -0.440 2.080", "O 1.202 2.327 -0.111", "H -1.770 0.310 3.911", "H -3.557 0.117 -0.438", "H 1.378 1.257 -3.095", "H 2.876 -0.773 -1.005", "H -1.042 -2.625 0.521", "H -1.030 -1.342 -3.698", "H 1.755 3.111 0.027", "H 1.230 -0.249 1.450", "H 0.917 1.719 -1.643", "H 0.667 -3.563 -1.046", "H -0.189 2.137 0.745", "H 0.617 0.006 2.924", "H 1.735 1.526 0.171", "H -1.056 2.350 2.067"], "intermediate 1": ["O -0.649 1.164 -1.344", "Ta 0.229 -0.876 -1.676", "O -0.477 -0.596 -3.431", "O 1.945 0.020 -1.926", "O 0.438 -0.760 0.232", "Ta 0.878 0.197 1.869", "O -0.133 -0.811 3.135", "O 2.215 1.305 0.424", "O -0.615 1.424 1.259", "F 2.480 -0.902 2.104", "O 1.501 1.565 3.063", "O 0.744 -2.696 -1.940", "O -1.805 -1.480 -1.111", "O -2.847 -0.163 0.866", "H -1.107 -0.038 -3.905", "H 2.200 0.438 -2.764", "H 3.101 1.566 0.718", "H -0.732 2.276 1.706", "H 1.100 -3.296 -1.266", "H 1.815 2.477 2.994", "H -2.110 0.444 1.116", "H -2.463 -1.552 -1.821", "H 2.294 0.912 -0.486", "H -0.534 -1.684 3.001", "H -0.722 1.410 -0.373", "H -2.244 -1.000 -0.327", "H -3.006 -0.711 1.651", "H -1.498 1.365 -1.767"], "saddle 2": ["O -0.984 0.064 1.986", "Ta -0.512 -1.686 0.669", "O 1.366 -1.436 1.335", "O -0.820 -2.798 2.210", "O -0.100 -0.184 -0.648", "Ta 0.868 1.565 -0.943", "O 2.069 3.069 -0.849", "O 2.401 0.634 0.323", "O -0.370 2.301 -2.193", "F 1.886 0.710 -2.386", "O -0.083 2.139 0.701", "O -0.189 -3.052 -0.629", "O -2.441 -1.548 0.253", "O -2.025 -0.381 -2.121", "H 1.602 -1.597 2.261", "H -0.311 -2.932 3.022", "H 3.303 0.523 -0.016", "H -0.387 2.265 -3.161", "H 0.051 -2.931 -1.561", "H 0.175 2.945 1.173", "H -2.422 0.491 -2.298", "H -3.070 -1.073 0.817", "H 2.102 -0.240 0.766", "H 2.810 3.255 -0.254", "H -0.671 0.938 1.590", "H -2.577 -0.825 -1.423", "H -1.059 -0.229 -1.505", "H -0.612 0.014 2.882"], "intermediate 2": ["O -2.830 -1.844 0.179", "Ta -1.191 -1.274 0.987", "O -1.911 0.279 1.848", "O 0.059 -2.372 -0.136", "O -0.667 0.113 -0.555", "Ta 1.016 0.881 -1.624", "O 2.171 0.241 -0.160", "O 0.575 2.544 -0.847", "O 0.766 -0.609 1.873", "F -0.242 0.862 -3.120", "O 2.405 1.420 -2.757", "O -1.211 -2.496 2.462", "O 1.152 -1.255 -2.149", "O -1.060 2.854 1.293", "H -1.655 1.223 1.721", "H 0.485 -3.140 0.275", "H -0.034 2.709 -0.078", "H 0.693 0.074 2.559", "H -1.404 0.741 -0.645", "H 2.986 1.571 -3.512", "H 1.386 -0.250 1.168", "H -1.795 3.468 1.129", "H -0.544 -2.632 3.151", "H 2.875 -0.408 -0.320", "H 0.702 -1.522 -2.967", "H 0.761 -1.822 -1.392", "H -0.572 3.246 2.036", "H -2.918 -2.602 -0.421"], "saddle 3": ["O -0.135 1.303 2.433", "Ta 1.140 1.401 0.964", "O 1.367 3.302 0.849", "O 1.118 -0.835 0.997", "O -0.237 1.299 -0.351", "Ta -2.483 -0.923 -0.178", "O -0.958 -2.156 0.088", "O -1.602 -0.641 -1.930", "O 2.336 0.927 -0.836", "F -3.610 0.554 -0.777", "O -2.240 -0.208 1.544", "O 2.790 1.082 1.882", "O -3.891 -2.181 -0.053", "O 1.165 -0.832 -2.415", "H 2.064 3.797 1.308", "H 1.432 -1.256 1.812", "H -2.079 -0.079 -2.561", "H 1.908 0.273 -1.478", "H -0.410 0.890 -1.214", "H -1.519 0.372 1.906", "H 3.248 0.628 -0.689", "H 1.318 -0.691 -3.362", "H 3.521 0.451 1.809", "H -0.624 -2.694 -0.648", "H -4.255 -2.676 -0.807", "H 0.325 -1.358 0.672", "H 0.185 -0.841 -2.309", "H 0.125 1.090 3.344"], "the products' complex": ["O -0.214 1.835 -0.392", "Ta 1.792 1.700 0.455", "O 1.450 2.932 1.891", "O 2.185 2.989 -0.897", "O 3.597 1.385 1.032", "Ta -1.788 -1.865 -0.354", "O -0.321 -1.831 1.005", "O -3.238 -2.353 0.781", "O 0.709 0.379 1.773", "F -1.142 -3.701 -0.634", "O -2.052 0.082 -0.028", "O 1.895 0.002 -0.592", "O -0.151 -1.170 -1.645", "O -2.704 -1.964 -2.041", "H 1.213 2.829 2.824", "H 1.618 3.528 -1.467", "H -0.943 1.137 -0.236", "H 0.304 -0.510 1.463", "H 4.204 0.754 0.616", "H -2.708 0.379 0.621", "H 0.159 0.734 2.488", "H 0.330 -2.548 1.044", "H 2.481 -0.717 -0.309", "H -4.180 -2.448 0.572", "H 0.654 -0.688 -1.252", "H -0.348 -0.785 -2.512", "H -2.461 -2.286 -2.921", "H -0.341 2.200 -1.282"], "saddle 4": ["O 3.648 0.376 1.071", "Ta 2.045 0.444 0.043", "O 2.427 -0.776 -1.387", "O 2.449 2.043 -0.909", "O -0.020 0.317 -0.816", "Ta -1.943 -0.892 -0.092", "O -1.407 -0.056 1.521", "O -3.006 0.670 -0.711", "O 0.895 1.244 1.448", "F -1.825 -1.331 -2.010", "O -3.483 -1.874 0.473", "O 1.534 -1.457 1.097", "O -0.672 -2.412 0.117", "O -1.084 2.489 -0.928", "H 2.002 -1.571 -1.740", "H 2.304 2.961 -0.634", "H -3.451 0.653 -1.573", "H -0.520 -3.060 -0.588", "H -0.468 1.482 -0.877", "H -0.884 3.022 -0.138", "H -1.995 2.103 -0.798", "H 0.074 0.043 -1.746", "H 1.389 -1.360 2.052", "H -0.576 0.485 1.636", "H 0.707 -1.913 0.735", "H 1.331 1.480 2.281", "H -3.440 -2.776 0.829", "H 3.968 -0.336 1.646"], "intermediate 3": ["O 3.784 0.380 1.190", "Ta 2.132 0.364 0.269", "O 2.462 -0.913 -1.116", "O 2.357 1.992 -0.687", "O 0.009 0.339 -0.822", "Ta -1.960 -0.915 -0.133", "O -1.441 -0.099 1.495", "O -2.986 0.635 -0.774", "O 0.957 1.094 1.685", "F -1.773 -1.356 -2.043", "O -3.490 -1.923 0.398", "O 1.426 -1.445 1.285", "O -0.629 -2.393 0.079", "O -1.081 2.661 -0.802", "H 2.014 -1.729 -1.386", "H 1.749 2.495 -1.251", "H -3.328 0.695 -1.680", "H -0.401 -2.978 -0.659", "H -0.326 1.312 -0.820", "H -0.935 3.142 0.028", "H -1.954 2.220 -0.700", "H 0.156 0.118 -1.759", "H 1.158 -1.316 2.210", "H -0.598 0.393 1.686", "H 0.645 -1.913 0.824", "H 0.899 2.062 1.728", "H -3.434 -2.808 0.793", "H 4.588 -0.113 0.960"], "saddle 5": ["O 3.030 1.900 1.411", "Ta 1.852 1.288 0.034", "O 2.941 -0.152 -0.637", "O 2.350 2.485 -1.402", "O 0.307 0.312 -1.399", "Ta -2.446 -0.482 -0.094", "O -4.215 -0.903 0.425", "O -2.249 1.492 -0.137", "O 0.254 2.189 0.520", "F -2.798 -0.286 -2.003", "O -1.600 -0.254 1.682", "O 1.045 -0.325 1.300", "O -1.442 -2.046 -0.333", "O 1.063 -2.830 0.232", "H 2.754 -1.035 -0.985", "H 1.877 3.316 -1.564", "H -2.510 1.935 -0.960", "H -0.702 1.990 0.333", "H -0.161 0.949 -1.965", "H 1.075 -3.593 0.834", "H 1.662 -3.066 -0.495", "H 0.641 -0.380 -1.993", "H 0.072 -0.272 1.522", "H -4.516 -1.789 0.689", "H -0.509 -2.362 -0.207", "H 1.189 -1.247 0.971", "H -1.792 0.547 2.195", "H 2.827 2.623 2.025"]}, "run_times": ["search by a learned potential (OrbMol-v2) plus a model of solvation (28 atoms): 757 s on 32 vCPUs (Intel Xeon).", "convergence of saddles, with the descents to their ends, by B3LYP-D4 in C-PCM water, in PySCF, 13 runs (28 atoms): 636 to 1,401 s each on 16 vCPUs (AMD EPYC, Intel Xeon).", "relaxation of the lowest candidates by B3LYP-D4 in C-PCM water, in PySCF, 11 runs (28 atoms): 95 to 1,363 s each on 16 vCPUs (AMD EPYC, Intel Xeon).", "search by a learned potential (OrbMol-v2) plus a model of solvation, 6 runs (13 to 28 atoms): 181 to 2,424 s each on 16 vCPUs (AMD EPYC, Intel Xeon).", "vibrations by B3LYP-D4 in C-PCM water, in PySCF, 14 runs (28 atoms): 806 to 1,237 s each on 32 vCPUs (AMD EPYC, Intel Xeon).", "def2-TZVPD single points in PySCF, in four functionals in SMD water, and in ωB97M-V also in C-PCM and a vacuum, 20 runs (28 atoms): 798 to 1,295 s each on 8 vCPUs (AMD EPYC, Intel Xeon).", "relaxation of the lowest candidates by B3LYP-D4 in C-PCM water, in PySCF (13 atoms): 449 s on 8 vCPUs (AMD EPYC).", "vibrations by B3LYP-D4 in C-PCM water, in PySCF (13 atoms): 232 s on 16 vCPUs (AMD EPYC).", "relaxation of the lowest candidates by B3LYP-D4 in C-PCM water, in PySCF, 8 runs (2 to 15 atoms): 12 to 165 s each on 4 vCPUs (AMD EPYC, Intel Xeon).", "vibrations by B3LYP-D4 in C-PCM water, in PySCF, 4 runs (2 to 15 atoms): 7 to 311 s each on 4 vCPUs (AMD EPYC, Intel Xeon).", "search by a learned potential (OrbMol-v2) plus a model of solvation, 3 runs (2 to 8 atoms): 11 to 170 s each on 4 vCPUs (AMD EPYC).", "def2-TZVPD single points in PySCF, in four functionals in SMD water, and in ωB97M-V also in C-PCM and a vacuum, 5 runs (2 to 15 atoms): 11 to 359 s each on 4 vCPUs (AMD EPYC)."]}